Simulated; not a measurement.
{"formula": "SrMgZnF6", "space_group": "P-31c", "property": "band gap", "method": {"name": "HSE06, without phonons or spin–orbit coupling, but for the values that name the coupling", "program": "dft"}, "structure": {"cell": {"a": 5.268, "c": 10.397}, "sites": [["Sr", "2b", 0, 0, 0], ["Mg", "2c", "1/3", "2/3", 0.25], ["Zn", "2d", "2/3", "1/3", 0.25], ["F", "12i", 0.0065, 0.3696, 0.1439]], "relaxed_in": "r²SCAN", "starting_structure": "a calculated one from the Alexandria database"}, "values": {"band_gap_eV": 7.86, "gap_type": "direct", "valence_top_at": "Γ", "conduction_bottom_at": "Γ", "least_direct_gap_eV": 7.86, "band_gap_with_spin_orbit_eV": 7.85}, "ground_state": {"method": "r²SCAN", "program": "dft", "energy_above_hull_meV_per_atom": 17, "band_gap_eV": 6.14, "magnetic_order": "none"}, "notes_on_the_results": {"notes": ["The gap with spin–orbit coupling is HSE06's, less the 0.01 eV that the coupling takes from the gap in r²SCAN on this structure."], "on_the_method": {"known_error": "In our tests on 19 halides to which it gave over 6 eV, HSE06 was 2 eV narrower than the measured gap on average."}}, "run_times": {"this_property": ["HSE06 single point with band energies (18 atoms, 32 k-points, bands at 1 k-point): 25 s on 16 vCPUs (AMD EPYC).", "r²SCAN+SOC single point with band energies (18 atoms, 48 k-points, with a search for the band edges over many further k-points): 15 s on 16 vCPUs (AMD EPYC).", "Together these used 11 vCPU-minutes.", "Of these, the runs added for a study of the band edges with spin–orbit coupling (methods run: r²SCAN+SOC) used 4.0 vCPU-minutes.", "A calculation may also rest on runs that weren't added for it."]}}